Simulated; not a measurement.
{"formula": "CuTe2", "space_group": "Pa-3", "property": "electron–phonon coupling and superconductivity", "method": {"name": "Harmonic phonons and their coupling to the electrons by linear response in PBEsol, with spin–orbit coupling, and then the isotropic Eliashberg equations, with an assumed μ* of 0.13, the conventional value (arXiv:cond-mat/9604124), which we take at the phonons' root mean square energy", "program": "dft", "known_error": "In our tests on 11 heavy superconductors it gave 0.4 to 3.4 times the measured transition temperatures, and typically 0.8 times."}, "notes": ["The mesh of phonons stands for a supercell 11 Å wide. The electrons' smearing of 0.4 eV, with which the phonons were calculated, can hide a weak charge-density wave. For the sums over the Fermi surface, the phonons and their coupling were interpolated onto a much denser mesh.", "Our own script gets the gap at 0 K, which is Δ and not 2Δ, from the isotropic transition by Mitrović's fit, the coherence length from that gap, and the penetration depth from λ and the plasma energy, as means over directions for a crystal without defects.", "It's in PBEsol since we don't run r²SCAN's linear response with spin–orbit coupling.", "The remaining notes are on the crystal's structure and ground state.", "A real form can lie above another if it is made at high pressure or temperature. DFT can also misrank two forms, as r²SCAN puts rutile above anatase, and hcp Co above bcc."], "caution": "Some of these results are doubtful; see the notes after them.", "structure": {"cell": {"a": 6.638}, "sites": [["Cu", "4a", 0, 0, 0], ["Te", "8c", 0.3792, 0.3792, 0.3792]], "relaxed_in": "r²SCAN", "starting_structure": "a calculated one from the Materials Project"}, "values": {"electron_phonon_coupling_lambda": 0.49, "lambda_by_the_element_that_moves": {"Cu": 0.13, "Te": 0.36}, "three_lowest_branches_share_of_lambda_percent": 16, "most_strongly_coupled_share_of_the_zone_that_gives_half_of_lambda_percent": 48, "superconducting_temperature_K": 0.66, "superconducting_temperature_at_other_mu_star_K": {"0.10": 1.2, "0.16": 0.33}, "superconducting_temperature_anisotropic_K": 0.67, "superconducting_temperature_by_mcmillans_formula_K": 0.75, "superconducting_temperature_by_allen_and_dynes_formula_K": 0.77, "superconducting_gap_meV": 0.1, "london_penetration_depth_nm": 77, "coherence_length_nm": 590, "sommerfeld_coefficient_with_phonon_enhancement_mJ_per_K2_per_mol_of_formula_units": 5.1, "states_of_both_spins_at_fermi_level_per_eV_per_atom": 0.48, "plasma_energy_eV": 3.1, "root_mean_square_fermi_speed_1e6_m_per_s": 0.42, "coupling_weighted_logarithmic_mean_phonon_energy_meV": 9.6, "coupling_weighted_root_mean_square_phonon_energy_meV": 11, "lambda_times_mean_square_phonon_energy_meV2": 63, "phonon_energy_below_which_half_of_lambda_lies_meV": 9.0, "highest_phonon_energy_meV": 18}, "measured": ["The measured superconducting critical temperature is about 1.3 K, by transport and specific heat, on a single crystal (Shi et al., Chinese Journal of High Pressure Physics, 2024).", "Measured: electron–phonon coupling constant 0.5 (by McMillan's formula, from Tc and the Debye temperature)."], "ground_state": {"method": "r²SCAN", "program": "dft", "energy_above_hull_meV_per_atom": 56, "magnetic_order": "none"}, "notes_on_the_results": {"notes": ["The values aren't for the structure given, but for the one to which it relaxes again in PBEsol without spin–orbit coupling, where its volume is 5.6% smaller.", "The density of states is averaged over much less than 0.1 eV, and a mean over that range differs from it.", "The anisotropic transition temperature is from equations that let the gap vary over the Fermi surface, and follow the density of states away from the Fermi level. At a quarter of that temperature, the middle 90% of the states at the Fermi level have gaps of 0.086 to 0.117 meV, a spread of 31% of their mean. With a transition under 1 K, that spread is unsure, and isn't among the values.", "With an eighth of the points on the mesh for the Fermi surface, λ comes out 1% lower, and the transition within 0.1 K. The full mesh's density of states is within 3% of the converged one. The phonons' own mesh wasn't refined. At q = (0.5, 0, 0) and q = (0.5, 0.5, 0.5) in the reciprocal axes of the cell that is given, where a distortion would double the primitive cell, the phonons are merely interpolated, so an instability there could be missed.", "The remaining notes are on the crystal's structure and ground state.", "Another structure of this formula, one built by analogy with a form of AuTe₂, in space group P2/c, lies 20 meV per atom below the crystal."]}, "run_times": {"this_property": ["PBEsol single point, 2 runs (12 atoms): 6 s (32 k-points) and 18 s (432 k-points) on 4 vCPUs (AMD EPYC).", "PBEsol relaxation (12 atoms, 128 k-points, 5 steps): 15 s on 4 vCPUs (AMD EPYC).", "PBEsol relaxation (12 atoms, 432 k-points, 4 steps): 10 s on 16 vCPUs (AMD EPYC).", "PBEsol+SOC DFPT electron–phonon coupling with its ground state, Boltzmann resistivity and Eliashberg equations (12 atoms, 108 k-points, 4-point q-mesh, 2,048-point fine k- and q-mesh): 88 min on 60 vCPUs (Intel Xeon).", "Together these used 88 vCPU-hours."]}}